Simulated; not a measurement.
{"title": "Co-reactant's ligand exchange, on α-cristobalite SiO₂(101) with 4.9 single silanols per nm²: first VCl₄ binds at O–H and loses Cl as HCl; and in this step H₂O replaces the grafted group's Cl with OH, releasing HCl", "sort": "co-reactant's ligand exchange", "process": "Steps of this sort occur in a co-reactant's half-cycle of atomic layer deposition. These molecules and this surface are one of many combinations that were calculated for comparison, and need not be a working process.", "equation": "O–VCl₃* + H₂O → O–VCl₂(OH)* + HCl", "notation": "A star marks what is bound to the surface. The atoms before a grafted atom count the surface's hydrogens that its ligands have taken, and it may be bonded to more.", "surface": "α-cristobalite SiO₂(101) with 4.9 single silanols per nm², carrying the product of O–H* + VCl₄ → O–VCl₃* + HCl. Its V atom is bonded to one O and one OH of the face's own", "molecules": ["VCl₄, vanadium tetrachloride", "H₂O, water", "HCl, hydrogen chloride"], "series": [{"series": "on α-cristobalite SiO₂(101) with 4.9 single silanols per nm²: first MCl₄ binds at O–H and loses Cl as HCl; and in this step H₂O replaces the grafted group's Cl with OH, releasing HCl", "what_changes": "the central atom M", "here": "V"}, {"series": "on α-cristobalite SiO₂(101) with 4.9 single silanols per nm²: first VL₄ binds at O–H and loses L as HL; and in this step H₂O replaces the grafted group's L with OH, releasing HL", "what_changes": "the ligand L", "here": "Cl"}, {"series": "on α-cristobalite SiO₂(101) with 4.9 single silanols per nm²: first a precursor of V binds at O–H and loses Cl as HCl; and in this step H₂O replaces the grafted group's Cl with OH, releasing HCl", "what_changes": "the rest of the precursor", "here": "VCl₄"}, {"series": "on α-cristobalite SiO₂(101) with 4.9 single silanols per nm²: first VCl₄ binds at O–H and loses Cl as HCl; and in this step HY replaces the grafted group's Cl with Y, releasing HCl", "what_changes": "the molecule HY", "here": "H₂O"}, {"series": "on α-cristobalite SiO₂(101) with 4.9 single silanols per nm²: first VCl₄ binds at O–H and loses Cl as HCl; and in this step H₂O replaces the grafted group's Cl with OH, releasing HCl, with or without a helper, whose own adsorption counts in energies from the gas", "what_changes": "the helping molecule", "here": "none"}], "method": {"slab": "The slab was cut from the bulk crystal, with two sheets of tetrahedra. Its lowest layers are held at the bulk's places, and their cut bonds are capped with H. Its top was annealed with the learned potential PET-MAD-S 1.6, and r²SCAN+rVV10 then chose among several forms. The cell has r²SCAN+rVV10's own lattice constants. For this record DFT relaxed all but the 40 held atoms of the slab's 115 (VSi₃₂H₁₅O₆₄Cl₃), in a periodic cell of 12.86 by 12.86 Å at 99° (1.63 nm²) that is 25 Å high.", "dft": "Plane-wave PAW DFT in our DFT code, with a cutoff of 540 eV (around which the plane waves fade out), the Γ point alone, Gaussian smearing of 0.01 eV and a dipole correction. Each gas is one molecule in a box, at the same cutoff. Structures were converged on r²SCAN+rVV10's own forces, to 0.03 eV/Å unless a doubt says otherwise, by our optimiser, in which a learned potential only chooses the next point. Each energy is then a single point with a search for lower electronic states, magnetic ones included. The values in HSE06-D3(BJ), rev-vdW-DF2 and RPBE are such single points on r²SCAN+rVV10's structures, and not those methods' own minima or saddles. RPBE has no dispersion term, so can put a state that dispersion binds, as it does a large adsorbed molecule, far too high.", "search": "Paths were searched with the potential PET-MAD (PET-MAD-S 1.6, learned from r²SCAN without spin), with D3(BJ) added. From 9 choices of reacting atoms it relaxed 224 poses with the bonds half made, tried to climb from 32 of them to saddles, and drove the bonds from 20 other starts, and found 27 paths, repeats included. The choices were of these sorts: at the grafted V, with the molecule's hydrogen going straight to the Cl; at the grafted V, with the molecule's proton passed on by an OH bonded to one Si; at the grafted V, with the molecule's proton passed on by an OH bonded to one Si and one V. A second learned potential made 168 further searches for saddles and relaxed 200 poses of the adsorbed gas. 2 of the lowest paths were then tried in DFT. The record gives one that runs downhill from the gas if there is one, and otherwise the lowest, preferring those without side reactions. Each saddle has a negative curvature in DFT, and was followed down on both sides. A lower path, or another reaction altogether, may exist. Any barrier between the gas and the path's start wasn't searched for in DFT.", "clusters": "A value “on a cluster” is the slab's in HSE06-D3(BJ), plus the named method's less HSE06-D3(BJ)'s on H7Cl3O3SiV, which is cut from each structure around the reacting atoms, with H on its 4 cut bonds. A gas is its own cluster. Those runs are our DFT code's, all-electron and scalar-relativistic, with the functionals in x2c-TZVPPall with added diffuse functions, and with no counterpoise correction. CCSD(T) is on restricted Hartree–Fock orbitals, with a frozen core and frozen natural orbitals, in x2c-TZVPPall, and MP2 adds the step to x2c-QZVPPall with diffuse functions, without extrapolating. Whatever the cluster leaves out, such as most of a molecule's binding by dispersion, stays the hybrid's. As a test of the cut, the change from r²SCAN+rVV10 to HSE06-D3(BJ) in the barrier differs by 0.00 eV between cluster and slab, or 0% of that value.", "zero_point_terms": "They are harmonic, from the vibrations of 11 atoms at and around the reacting bonds, with all the others held. Each is for r²SCAN+rVV10's own states, and needn't suit a method whose value is between others."}, "known_errors": ["This sort of step missed our check against measurements. Against 4 measured apparent activation energies, of silanes with silica's OH and of water with Al–CH₃, with zero-point terms added, r²SCAN+rVV10 was off by 0.27 eV on average (31% of their mean size), and too low in 2. On the same structures the error was 0.26 eV (30%) in HSE06-D3(BJ), 0.28 eV (33%) in rev-vdW-DF2, 0.48 eV (56%) in RPBE. Of 5 differences over 0.3 eV between those cases, r²SCAN+rVV10 had the right sign in 3, and was off by 0.45 eV (55%) on average. One reference was measured in supercritical CO₂, and one is our slope through two measured rates. No barrier of a metal precursor, or on a nitride, was checked. As a rough test of energies, one molecule's ligand exchanges in r²SCAN+rVV10 released this share of a whole cycle's measured heat, which includes the film's condensation: 72% for Al₂O₃.", "In 97 random steps of this kind, searched with one potential, a second search with twice the tries found a path more than 0.1 eV lower, or one with no barrier, in 16, where barriers averaged 0.9 eV. Three slower ones hadn't ended, and neither search can find a mechanism that wasn't among its routes.", "On our structures, mostly of non-metals, VASP's single points repeated 133 of r²SCAN+rVV10's barriers to 0.008 eV on average (1% of their mean size), and 159 reaction energies to 0.012 eV (1%). A finer k-mesh moved such values by under 0.01 eV on average (under 1%), and by 0.17 eV at most.", "Energies are electronic ones, extrapolated to no smearing, with no zero-point, thermal or entropy terms and no spin–orbit coupling. They hold for this slab and coverage, and the slab's size wasn't varied for this case."], "reacting_bonds": {"site_and_mechanism": "at the grafted V, with the molecule's proton passed on by an OH bonded to one Si and one V", "bonds_to_form": ["V112–O116", "H117–O105", "H102–Cl115"], "bonds_to_break": ["O116–H117", "O105–H102"], "bonds_free_to_break_or_stay": ["V112–Cl115"]}, "outcome": "One saddle was found on the path. The path's largest rise is from the adsorbed complex to the products apart.", "values": [{"quantity": "barrier", "definition": "The energy of the saddle less that of the adsorbed complex. The path itself starts 0.08 eV above the latter, and no barrier between those two was calculated.", "eV": {"r²SCAN+rVV10": 0.78, "CCSD(T) on a cluster": 0.88, "HSE06-D3(BJ)": 0.79, "rev-vdW-DF2": 0.67, "RPBE": 0.64, "ωB97M-V on a cluster": 0.88}, "agreement": "The slab's 3 methods with dispersion span 0.12 eV, or 15% of r²SCAN+rVV10's value.", "zero_point_term_to_add_eV": {"r²SCAN+rVV10": -0.13}}, {"quantity": "saddle's energy from the gas", "definition": "The energy of the saddle less that of the reactants apart. It's negative where the saddle lies below the gas's level.", "eV": {"r²SCAN+rVV10": -0.29, "CCSD(T) on a cluster": -0.13, "HSE06-D3(BJ)": -0.25, "rev-vdW-DF2": -0.29, "RPBE": -0.01, "ωB97M-V on a cluster": -0.15}, "agreement": "The slab's 3 methods with dispersion agree on the sign, and span 0.04 eV, or 14% of r²SCAN+rVV10's value.", "zero_point_term_to_add_eV": {"r²SCAN+rVV10": -0.01}}, {"quantity": "reverse barrier", "definition": "The energy of the saddle less that of the path's end.", "eV": {"r²SCAN+rVV10": 0.08, "CCSD(T) on a cluster": 0.18, "HSE06-D3(BJ)": 0.16, "rev-vdW-DF2": 0.13, "RPBE": 0.26, "ωB97M-V on a cluster": 0.17}, "agreement": "The slab's 3 methods with dispersion span 0.08 eV.", "zero_point_term_to_add_eV": {"r²SCAN+rVV10": -0.01}}, {"quantity": "largest rise", "definition": "Each method's own largest rise from one state to a later one, between the reactants and the products, among the states that it calculated. In r²SCAN+rVV10 it's from the adsorbed complex to the products apart.", "eV": {"r²SCAN+rVV10": 1.18, "CCSD(T) on a cluster": 1.13, "HSE06-D3(BJ)": 1.13, "rev-vdW-DF2": 1.0, "RPBE": 0.64, "ωB97M-V on a cluster": 1.14}, "agreement": "The slab's 3 methods with dispersion span 0.18 eV, or 15% of r²SCAN+rVV10's value.", "zero_point_term_to_add_eV": {"r²SCAN+rVV10": -0.19}}, {"quantity": "adsorption energy", "definition": "The energy of the adsorbed complex less that of the reactants apart. It's negative where the gas binds. The value includes a change of the surface's own, in which O105–V112 parted. Only places near the reacting sites were searched.", "eV": {"r²SCAN+rVV10": -1.06, "CCSD(T) on a cluster": -1.01, "HSE06-D3(BJ)": -1.04, "rev-vdW-DF2": -0.96, "RPBE": -0.65, "ωB97M-V on a cluster": -1.03}, "agreement": "The slab's 3 methods with dispersion agree on the sign, and span 0.10 eV, or 9% of r²SCAN+rVV10's value. RPBE, without dispersion, has the same sign as r²SCAN+rVV10.", "zero_point_term_to_add_eV": {"r²SCAN+rVV10": 0.12}}, {"quantity": "reaction energy", "definition": "The energy of the products apart less that of the reactants apart. It's negative where the step releases energy. The surface after was relaxed from this path's end, and may not be in its lowest form.", "eV": {"r²SCAN+rVV10": 0.12, "CCSD(T) on a cluster": 0.12, "HSE06-D3(BJ)": 0.09, "rev-vdW-DF2": 0.04, "RPBE": -0.15, "ωB97M-V on a cluster": 0.11}, "agreement": "The slab's 3 methods with dispersion agree on the sign, and span 0.08 eV, or 67% of r²SCAN+rVV10's value. RPBE, without dispersion, has the opposite sign to r²SCAN+rVV10.", "zero_point_term_to_add_eV": {"r²SCAN+rVV10": -0.07}}, {"quantity": "reaction energy to the lowest product found", "definition": "The same equation's energy, to the lowest product of a separate search over sites and conformers, which a learned potential proposed and DFT relaxed. No path to that product was calculated. This case's series take this value. Its route or site, before it relaxed: at the grafted V, with the molecule's proton passed on by an OH bonded to one Si and one V. In it O105 is bonded to H117 and Si81; V112 is bonded to O116, O98, Cl113 and Cl115; O116 is bonded to H118 and V112; H117 is bonded to O105.", "eV": {"r²SCAN+rVV10": 0.01, "HSE06-D3(BJ)": -0.01, "rev-vdW-DF2": -0.04, "RPBE": -0.26}, "agreement": "The slab's 3 methods with dispersion lie on both sides of zero, and span 0.05 eV."}, {"quantity": "reaction energy before anything leaves", "definition": "The energy of the path's end less that of the reactants apart.", "eV": {"r²SCAN+rVV10": -0.37, "CCSD(T) on a cluster": -0.31, "HSE06-D3(BJ)": -0.4, "rev-vdW-DF2": -0.41, "RPBE": -0.27, "ωB97M-V on a cluster": -0.32}, "agreement": "The slab's 3 methods with dispersion agree on the sign, and span 0.04 eV, or 11% of r²SCAN+rVV10's value. RPBE, without dispersion, has the same sign as r²SCAN+rVV10.", "zero_point_term_to_add_eV": {"r²SCAN+rVV10": 0.0}}, {"quantity": "desorption energy of what leaves", "definition": "The energy of the products apart less that of the path's end. It includes the surface's relaxation afterwards, and no barrier to it was searched for.", "eV": {"r²SCAN+rVV10": 0.48, "CCSD(T) on a cluster": 0.43, "HSE06-D3(BJ)": 0.49, "rev-vdW-DF2": 0.46, "RPBE": 0.12, "ωB97M-V on a cluster": 0.43}, "agreement": "The slab's 3 methods with dispersion agree on the sign, and span 0.03 eV, or 6% of r²SCAN+rVV10's value. RPBE, without dispersion, has the same sign as r²SCAN+rVV10.", "zero_point_term_to_add_eV": {"r²SCAN+rVV10": -0.06}}], "rate_constants": {"about": "log₁₀ of rates in s⁻¹ over one saddle at one site, by harmonic transition-state theory. Each takes its method's energies, and r²SCAN+rVV10's quantum vibrations of the atoms that the zero-point terms cover, with those under 50 cm⁻¹ raised to that. The spread is that of the methods with dispersion. It isn't the whole error, since tunnelling, other paths, anharmonic motion and the other atoms' entropy are left out. None is given where a barrier is too low for the theory, or from a molecule that the method binds by under 3kT. They haven't been checked against measurements, and aren't rates of growth or etching.", "tables": [{"of": "From the gas over the saddle. It's for a free site and an ideal gas at 1 Torr, and holds while adsorbed molecules mostly desorb again. None is given where they would mostly fill the site. The products lie above this saddle, so the whole step can be far slower.", "rates": [{"celsius": 200, "log10_per_second": {"r²SCAN+rVV10": null, "CCSD(T) on a cluster": 3.6, "HSE06-D3(BJ)": 4.8, "rev-vdW-DF2": null, "RPBE": 2.3, "ωB97M-V on a cluster": 3.8}}, {"celsius": 300, "log10_per_second": {"r²SCAN+rVV10": 4.6, "CCSD(T) on a cluster": 3.2, "HSE06-D3(BJ)": 4.2, "rev-vdW-DF2": 4.6, "RPBE": 2.2, "ωB97M-V on a cluster": 3.4}, "spread_in_decades": 1.4}, {"celsius": 400, "log10_per_second": {"r²SCAN+rVV10": 4.2, "CCSD(T) on a cluster": 3.0, "HSE06-D3(BJ)": 3.9, "rev-vdW-DF2": 4.2, "RPBE": 2.1, "ωB97M-V on a cluster": 3.2}, "spread_in_decades": 1.2}]}, {"of": "From the adsorbed complex over the saddle. The molecule can desorb instead, so this doesn't rank gases by how readily they react. The products lie above this saddle, so the whole step can be far slower.", "rates": [{"celsius": 100, "log10_per_second": {"r²SCAN+rVV10": 3.7, "CCSD(T) on a cluster": 2.3, "HSE06-D3(BJ)": 3.5, "rev-vdW-DF2": 5.1, "RPBE": 5.6, "ωB97M-V on a cluster": 2.4}, "spread_in_decades": 2.8}, {"celsius": 200, "log10_per_second": {"r²SCAN+rVV10": 5.6, "CCSD(T) on a cluster": 4.4, "HSE06-D3(BJ)": 5.3, "rev-vdW-DF2": 6.6, "RPBE": 7.0, "ωB97M-V on a cluster": 4.5}, "spread_in_decades": 2.2}, {"celsius": 300, "log10_per_second": {"r²SCAN+rVV10": 6.7, "CCSD(T) on a cluster": 5.8, "HSE06-D3(BJ)": 6.6, "rev-vdW-DF2": 7.6, "RPBE": 7.9, "ωB97M-V on a cluster": 5.8}, "spread_in_decades": 1.8}, {"celsius": 400, "log10_per_second": {"r²SCAN+rVV10": 7.6, "CCSD(T) on a cluster": 6.8, "HSE06-D3(BJ)": 7.4, "rev-vdW-DF2": 8.3, "RPBE": 8.6, "ωB97M-V on a cluster": 6.8}, "spread_in_decades": 1.5}]}, {"of": "Backwards from the path's end over the saddle. The molecule can desorb instead, so this doesn't rank gases by how readily they react.", "rates": [{"celsius": 100, "log10_per_second": {"r²SCAN+rVV10": 10.7, "CCSD(T) on a cluster": 9.4, "HSE06-D3(BJ)": 9.7, "rev-vdW-DF2": 10.1, "RPBE": null, "ωB97M-V on a cluster": 9.6}, "spread_in_decades": 1.3}, {"celsius": 200, "log10_per_second": {"r²SCAN+rVV10": 10.9, "CCSD(T) on a cluster": 9.9, "HSE06-D3(BJ)": 10.1, "rev-vdW-DF2": 10.4, "RPBE": null, "ωB97M-V on a cluster": 10.0}, "spread_in_decades": 1.0}, {"celsius": 300, "log10_per_second": {"r²SCAN+rVV10": 11.1, "CCSD(T) on a cluster": 10.2, "HSE06-D3(BJ)": 10.4, "rev-vdW-DF2": 10.7, "RPBE": null, "ωB97M-V on a cluster": 10.3}, "spread_in_decades": 0.9}, {"celsius": 400, "log10_per_second": {"r²SCAN+rVV10": 11.1, "CCSD(T) on a cluster": 10.4, "HSE06-D3(BJ)": 10.6, "rev-vdW-DF2": 10.8, "RPBE": null, "ωB97M-V on a cluster": 10.5}, "spread_in_decades": 0.7}]}]}, "states": {"about": "All of these are r²SCAN+rVV10's, unless a key names another method. An atom's number is its place in the cell, and a bonded neighbour is any atom within about 1.3 times the sum of the covalent radii, which at a saddle can be a mere contact. Energies count from the surface before the step, with any arriving gas far away. An imaginary wavenumber is from DFT's curvature along a direction that the optimiser's model gave, so its size is a lower limit. Stiff vibrations are the harmonic ones above 1300 cm⁻¹, of the atoms around the reacting bonds alone. Atoms' moments are Hirshfeld's. A slab's gap and edges are those of the whole thin slab at its k-points, surface states and underside included, so they aren't the material's own. Where a molecule has no bound empty level, its LUMO is a state of its box. The dipole is the whole cell's, and is positive where its positive end is on top.", "in_order": [{"state": "the surface before the step", "is": "a minimum", "lengths_Å": {"H102–Cl115": 3.73, "O105–H102": 0.97, "V112–Cl115": 2.22}, "stiff_vibrations_per_cm": [3627], "bonded_neighbours_Å": {"H102": "O105 0.97", "O105": "H102 0.97, Si81 1.66, V112 2.26", "V112": "O98 1.73, O105 2.26, Cl114 2.19, Cl113 2.20, Cl115 2.22", "Cl115": "V112 2.22"}, "bader_charges_e": {"H102": 0.64, "O105": -1.44, "V112": 2.0, "Cl115": -0.54}, "moments_muB": {"cell": 1.0, "V112": 0.94}, "gap_eV": {"r²SCAN+rVV10": 1.06, "HSE06-D3(BJ)": 2.99}, "band_edges_from_the_vacuum_eV": {"r²SCAN+rVV10": {"highest_filled": -6.65, "lowest_empty": -5.59}, "HSE06-D3(BJ)": {"highest_filled": -8.03, "lowest_empty": -5.03}}, "dipole_e_Å": -0.52}, {"state": "the arriving gas", "is": "a molecule of H₂O", "lengths_Å": {"O116–H117": 0.96}, "stiff_vibrations_per_cm": [1642, 3811, 3913], "bonded_neighbours_Å": {"O116": "H117 0.96, H118 0.96", "H117": "O116 0.96"}, "bader_charges_e": {"O116": -1.13, "H117": 0.57}, "homo_lumo_gap_eV": {"r²SCAN+rVV10": 7.22, "HSE06-D3(BJ)": 7.97}}, {"state": "the adsorbed complex", "is": "a minimum off the path, the lowest that was found with the gas whole, which may lie at another site", "energy_eV": -1.06, "lengths_Å": {"O116–H117": 0.98, "O116–V112": 2.1, "H118–O106": 1.81}, "stiff_vibrations_per_cm": [1657, 3438, 3508, 3790], "bonded_neighbours_Å": {"O106": "H109 0.97, Si82 1.63", "V112": "O98 1.73, O116 2.10, Cl113 2.18, Cl114 2.21, Cl115 2.25", "O116": "H117 0.98, H118 0.98, V112 2.10", "H117": "O116 0.98", "H118": "O116 0.98"}, "bader_charges_e": {"O106": -1.46, "V112": 2.01, "O116": -1.22, "H117": 0.64, "H118": 0.64, "sum over the atoms from the gas": 0.06}, "moments_muB": {"cell": 1.0, "V112": 0.95}, "gap_eV": {"r²SCAN+rVV10": 1.08, "HSE06-D3(BJ)": 3.04}, "dipole_e_Å": -0.46, "other_bonds_since_the_reactants": "O105–V112 parted"}, {"state": "the path's start", "is": "a minimum", "energy_eV": -0.99, "lengths_Å": {"V112–O116": 2.09, "H117–O105": 1.68, "H102–Cl115": 2.49, "O116–H117": 0.99, "O105–H102": 0.97, "V112–Cl115": 2.25}, "other_bonds_since_the_reactants": "O105–V112 parted"}, {"state": "the saddle", "is": "a saddle", "energy_eV": -0.29, "lengths_Å": {"V112–O116": 1.8, "H117–O105": 0.99, "H102–Cl115": 1.37, "O116–H117": 1.63, "O105–H102": 1.51, "V112–Cl115": 3.23}, "angles_deg": {"H117–O116–V112": 121, "Cl115–V112–O116": 78, "O116–H117–O105": 163, "H102–O105–H117": 92, "O105–H102–Cl115": 166, "V112–Cl115–H102": 84}, "imaginary_wavenumber_per_cm": 49, "stiff_vibrations_per_cm": [1863, 3132, 3590], "bonded_neighbours_Å": {"H102": "Cl115 1.37", "O105": "H117 0.99, Si81 1.63", "V112": "O98 1.77, O116 1.80, Cl114 2.15, Cl113 2.16", "Cl115": "H102 1.37", "O116": "H118 0.98, V112 1.80", "H117": "O105 0.99"}, "bader_charges_e": {"H102": 0.46, "O105": -1.46, "V112": 2.02, "Cl115": -0.49, "O116": -1.14, "H117": 0.66}, "moments_muB": {"cell": 1.0, "V112": 0.96}, "gap_eV": {"r²SCAN+rVV10": 1.08, "HSE06-D3(BJ)": 3.1}, "dipole_e_Å": -0.4, "other_bonds_since_the_reactants": "O105–V112 parted"}, {"state": "the path's end", "is": "a minimum", "energy_eV": -0.37, "lengths_Å": {"V112–O116": 1.78, "H117–O105": 0.99, "H102–Cl115": 1.32, "O116–H117": 1.66, "O105–H102": 1.71, "V112–Cl115": 4.5}, "stiff_vibrations_per_cm": [2343, 3261, 3427], "bonded_neighbours_Å": {"H102": "Cl115 1.32", "O105": "H117 0.99, Si81 1.62", "V112": "O98 1.77, O116 1.78, Cl114 2.14, Cl113 2.15", "Cl115": "H102 1.32", "O116": "H118 0.98, V112 1.78", "H117": "O105 0.99"}, "bader_charges_e": {"H102": 0.4, "O105": -1.47, "V112": 2.02, "Cl115": -0.43, "O116": -1.14, "H117": 0.66}, "moments_muB": {"cell": 1.0, "V112": 0.93}, "gap_eV": {"r²SCAN+rVV10": 0.98, "HSE06-D3(BJ)": 2.99}, "dipole_e_Å": -0.35, "other_bonds_since_the_reactants": "O105–V112 parted"}, {"state": "the surface after the step", "is": "a minimum", "lengths_Å": {"V112–O116": 1.76, "H117–O105": 0.97, "O116–H117": 1.75}, "stiff_vibrations_per_cm": [3421, 3530], "bonded_neighbours_Å": {"O105": "H117 0.97, Si81 1.60", "V112": "O116 1.76, O98 1.77, Cl113 2.15, Cl114 2.15", "O116": "H118 0.98, V112 1.76", "H117": "O105 0.97"}, "bader_charges_e": {"O105": -1.49, "V112": 2.02, "O116": -1.13, "H117": 0.65}, "moments_muB": {"cell": 1.0, "V112": 0.93}, "gap_eV": {"r²SCAN+rVV10": 0.92, "HSE06-D3(BJ)": 2.94}, "band_edges_from_the_vacuum_eV": {"r²SCAN+rVV10": {"highest_filled": -6.1, "lowest_empty": -5.18}, "HSE06-D3(BJ)": {"highest_filled": -7.6, "lowest_empty": -4.66}}, "dipole_e_Å": -0.24, "other_bonds_since_the_reactants": "O105–V112 parted"}, {"state": "the leaving gas", "is": "a molecule of HCl", "lengths_Å": {"H102–Cl115": 1.28}, "stiff_vibrations_per_cm": [2971], "bonded_neighbours_Å": {"H102": "Cl115 1.28", "Cl115": "H102 1.28"}, "bader_charges_e": {"H102": 0.29, "Cl115": -0.29}, "homo_lumo_gap_eV": {"r²SCAN+rVV10": 7.77, "HSE06-D3(BJ)": 8.29}}]}, "structures": {"about": "Positions in Å of the reacting groups and the atoms that hold them, with the vacuum along +z. The slab is periodic in its plane, so two bonded atoms may be printed a cell apart. The minima and saddles are r²SCAN+rVV10's.", "the path's start": "Si81 5.14 12.29 12.78; O98 1.25 11.19 13.76; H102 4.79 12.24 14.99; O105 4.99 11.63 14.27; V112 1.38 11.08 15.47; Cl113 0.70 9.25 16.46; Cl114 -0.48 12.19 15.97; Cl115 2.70 12.72 16.27; O116 3.17 10.01 15.30; H117 3.91 10.47 14.83; H118 3.20 9.08 15.07", "the saddle": "Si81 5.14 12.34 12.79; O98 1.24 11.07 13.96; H102 4.11 12.69 15.16; O105 5.01 11.81 14.32; V112 1.72 10.34 15.50; Cl113 0.88 8.36 15.44; Cl114 1.05 11.03 17.42; Cl115 3.12 13.23 15.93; O116 3.47 9.96 15.31; H117 4.50 10.99 14.58; H118 3.74 9.06 15.03", "the path's end": "Si81 5.13 12.34 12.82; O98 1.27 11.06 13.91; H102 4.37 13.16 15.27; O105 5.01 11.86 14.36; V112 1.74 10.25 15.40; Cl113 0.64 8.42 15.65; Cl114 1.53 11.45 17.16; Cl115 3.82 14.22 15.85; O116 3.46 9.87 15.15; H117 4.46 11.08 14.63; H118 3.82 9.04 14.77"}, "run_times": ["search for the lowest product with the learned potential PET-MAD and D3(BJ), 2 runs (117 to 118 atoms): 331 to 415 s each on 16 vCPUs (AMD EPYC, Intel Xeon).", "first guesses at the step's saddles with the learned potential PET-MAD and D3(BJ), 2 runs (117 to 118 atoms): 344 to 510 s each on 16 vCPUs (AMD EPYC, Intel Xeon).", "relaxations with a learned potential, and not DFT, 3 runs (115 to 118 atoms): 25 to 48 s each on one shared H100.", "checks of the proposed structures with the learned potential PET-MAD and D3(BJ), 3 runs (117 to 118 atoms): 27 to 274 s each on 8 vCPUs (Intel Xeon).", "r²SCAN+rVV10 relaxation in our DFT code, with the learned potential PET-MAD choosing the steps, 15 runs (112 to 118 atoms): 32 to 982 s each on 16 vCPUs (AMD EPYC, Intel Xeon).", "r²SCAN+rVV10 single point in our DFT code, with a search for lower electronic states, 18 runs (112 to 118 atoms): 43 to 484 s each on 16 vCPUs (AMD EPYC, AMD EPYC 9755, Intel Xeon).", "r²SCAN+rVV10 relaxation of a molecule in our DFT code, with the learned potential PET-MAD choosing the steps, 3 runs (2 to 5 atoms): 12 to 296 s each on 8 vCPUs (AMD EPYC, Intel Xeon).", "r²SCAN+rVV10 single point of a molecule in our DFT code, with a search for lower electronic states, 3 runs (2 to 5 atoms): 15 to 210 s each on 8 vCPUs (AMD EPYC, Intel Xeon).", "search for the step's paths with the learned potential PET-MAD and D3(BJ) (118 atoms): 6,288 s on 16 vCPUs (AMD EPYC).", "searches for saddles and their ends with a learned potential, and not DFT, 3 runs (118 atoms): 32 to 469 s each on one shared H100.", "turning groups about their bonds, with no energies: 3 s on 4 vCPUs (AMD EPYC).", "r²SCAN+rVV10 search for saddles and their ends in our DFT code, with the learned potential PET-MAD choosing the steps (118 atoms): 5,605 s on 16 vCPUs (Intel Xeon).", "rev-vdW-DF2 single point in our DFT code, with a search for lower electronic states, 2 runs (115 to 116 atoms): 80 to 298 s each on 16 vCPUs (AMD EPYC, Intel Xeon).", "RPBE single point in our DFT code, with a search for lower electronic states, 2 runs (115 to 116 atoms): 78 to 111 s each on 16 vCPUs (Intel Xeon).", "HSE06-D3(BJ) single point in our DFT code, with a search for lower electronic states, 2 runs (115 to 116 atoms): 15 to 23 s each on one H100.", "rev-vdW-DF2 single point of a molecule in our DFT code, with a search for lower electronic states, 2 runs (2 to 3 atoms): 11 to 13 s each on 8 vCPUs (AMD EPYC).", "RPBE single point of a molecule in our DFT code, with a search for lower electronic states, 2 runs (2 to 3 atoms): 6 s each on 8 vCPUs (AMD EPYC).", "HSE06-D3(BJ) single point of a molecule in our DFT code, with a search for lower electronic states, 2 runs (2 to 3 atoms): 12 to 14 s each on 8 vCPUs (AMD EPYC).", "rev-vdW-DF2 single points on 4 structures in our DFT code, with a search for lower electronic states (118 atoms): 571 s on 16 vCPUs (Intel Xeon).", "RPBE single points on 4 structures in our DFT code, with a search for lower electronic states (118 atoms): 256 s on 16 vCPUs (Intel Xeon).", "HSE06-D3(BJ) single points on 4 structures in our DFT code, with a search for lower electronic states (118 atoms): 69 s on one H100.", "r²SCAN+rVV10 force constants by finite differences in our DFT code, 5 runs (115 to 118 atoms): 1,019 to 2,463 s each on 16 vCPUs (AMD EPYC, Intel Xeon).", "r²SCAN+rVV10 force constants by finite differences in our DFT code, 2 runs (2 to 3 atoms): 26 to 35 s each on 8 vCPUs (AMD EPYC).", "single points of a molecule or a capped cluster in HSE06-D3(BJ), ωB97M-V, r²SCAN+rVV10, in a triple-zeta basis, in our DFT code, 7 runs (2 to 15 atoms): 3 to 120 s each on 8 vCPUs (AMD EPYC, AMD EPYC 9755).", "CCSD(T) of a molecule or a capped cluster in a triple-zeta basis, with MP2 in a quadruple-zeta one, in our DFT code, 5 runs (12 to 15 atoms): 861 to 1,692 s each on 16 vCPUs (AMD EPYC, Intel Xeon).", "CCSD(T) of a molecule or a capped cluster in a triple-zeta basis, with MP2 in a quadruple-zeta one, in our DFT code, 2 runs (2 to 3 atoms): 4 s each on 8 vCPUs (AMD EPYC, AMD EPYC 9755)."]}